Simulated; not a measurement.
{"formula": "AgCd2AlTe4", "space_group": "I-42m", "property": "point defect", "of": {"defect": "Cr on Al's site"}, "method": {"name": "r²SCAN+rVV10 supercell at one k-point, searched from several starting structures in PBEsol, corrected for its size, and set against HSE06's band edges", "program": "VASP 6.6.1, with our DFT code for the band edges and the permittivity, and pydefect 0.10.1 for the correction", "known_error": "Twenty-nine levels of Ti to Cu, nearly all in tetrahedral semiconductors, were 0.2 eV from measured ones on average, but both in gaps of over 3.5 eV were 0.8 too high; formation energies were 0.5 eV off for Schottky and Frenkel pairs, nearly all in halides, and a like calculation of neutral oxygen vacancies was 0.8 eV off."}, "notes": ["Charges from +3 to −3 were calculated, in a supercell of 48 atoms whose images lie 11.9 Å apart. There, at one mean-value k-point, away from Γ, VASP relaxed 37 defect structures with PBEsol, and then, with r²SCAN+rVV10, the best at each charge that the defect held. A relaxation stops, often at its first step in the second functional, once it is predicted to gain under 4 meV more in the first or 8 meV in the second, and that gain is counted. One that runs out of steps may have up to 50 meV left. The size correction (after Kumagai and Oba) uses a static permittivity of 9.9 to 10.2 by axis.", "Where Cr has a partly filled d or f shell, its levels are less sure, since r²SCAN misplaces such a shell.", "Only the nearest neighbours are listed, so longer bonds may be left out.", "The remaining notes are on the crystal's structure and ground state.", "r²SCAN+rVV10 puts Cu's and Ag's filled d levels too high, so such a compound's gap is typically 0.6 to 1.1 eV too narrow, and can close.", "With spin–orbit coupling a gap in r²SCAN+rVV10 is usually too narrow, so it needn't be nearer the real one than the gap without."], "caution": "Some of these results are doubtful; see the notes after them.", "structure": {"cell": {"a": 6.43, "c": 12.526}, "sites": [["Ag", "2a", 0, 0, 0], ["Cd", "4d", 0, 0.5, 0.25], ["Al", "2b", 0, 0, 0.5], ["Te", "8i", 0.2391, 0.2391, 0.3825]], "relaxed_in": "r²SCAN+rVV10", "starting_structure": "a calculated one, made by putting other elements into a structure from the Materials Project or the Crystallography Open Database and relaxing it with the learned potential PET-OMat"}, "values": {"host_band_gap_eV": 1.82, "stable_charges": [1, 0, -1], "transition_levels": [{"charges": "+1/0", "above_valence_band_eV": 0.35, "below_conduction_band_eV": 1.48}, {"charges": "0/-1", "above_valence_band_eV": 1.05, "below_conduction_band_eV": 0.78}], "formation_energy_with_fermi_level_at_valence_band_top_eV": {"+1": 0.83, "0": 1.18, "-1": 2.23, "-2": 4.15}, "formation_energy_with_fermi_level_in_mid_gap_eV": 1.18, "growth_for_these_energies": {"favours_the_defect": "most", "chemical_potentials_from_elements_at_0_K_eV": {"Cr": -0.72, "Al": -1.04}, "in_equilibrium_with": ["elemental Ag", "solid CdTe from the Materials Project", "solid AgCr₂Te₄ from the Materials Project"]}, "unpaired_electrons": {"+1": 2, "0": 3, "-1": 4}, "capture_of_a_carrier": {"charge_before": -1, "captures": "hole", "zero_phonon_line_eV": 1.05, "relaxation_energy_eV": 0.17, "mean_phonon_energy_meV": 14, "huang_rhys_factor": 12.0, "classical_barrier_to_nonradiative_capture_eV": 1.15, "emission_peak_if_radiative_eV": 0.88, "emission_width_at_300_K_eV": 0.22}}, "ground_state": {"method": "r²SCAN+rVV10", "program": "our DFT code", "energy_above_hull_meV_per_atom": 1, "magnetic_order": "none"}, "notes_on_the_results": {"notes": ["Aligned by the mean electrostatic potential, HSE06's valence-band top lies 0.27 eV below r²SCAN+rVV10's, and its conduction-band bottom 0.15 eV above r²SCAN+rVV10's, whose gap is 1.40 eV with the supercell's settings. These values leave out spin–orbit coupling, which narrows the ground state's gap by 0.20 eV. Unless it is said below, a deep level stays put while those edges move, so its depth changes by that edge's shift.", "At a charge of +1, with two unpaired electrons and 75% of the atoms' spin on one Cr, it has 4 Te at 2.60 Å, where Al had 4 Te at 2.63 Å. At a charge of 0, with three unpaired electrons and 85% of the atoms' spin on one Cr, it has 4 Te at 2.64 Å, where Al had 4 Te at 2.63 Å. At a charge of −1, with four unpaired electrons and 92% of the atoms' spin on one Cr, it has 4 Te at 2.67 to 2.70 Å, where Al had 4 Te at 2.63 Å.", "At a charge of −1 the defect can capture a hole from the valence-band top, which frees 1.05 eV. The atoms then move, by 5.0 amu^½ Å in mass-weighted distance, and give 0.17 eV to phonons, so the emission peaks at 0.88 eV. Of that relaxation, 0.05 eV is the correction for the cell's size, mostly for the ions' polarisation beyond it. The motion and its forces are only those within the cell. By the forces that set off that motion, the phonons' mean energy is 14 meV, and so the Huang–Rhys factor is 12. That makes the band 0.11 eV wide at half its height in the cold, and 0.22 eV at 300 K. The two states' parabolas cross 1.2 eV up, which is the classical barrier to capture without light. Any error in HSE06's gap passes into these energies. Stiff modes rule the phonons' mean energy, so the Huang–Rhys factor is a lower bound. This isn't the light of a transition within Cr's own d or f shells, which wasn't calculated. In our tests in GaN, this method's emission peaks were 0.15 to 0.9 eV too low.", "With the Fermi level at the valence-band top, the formation energy is 2.64 eV at a charge of +3 and 9.71 eV at −3. By these runs those charges are never stable, and in a larger cell the defect may not keep them."]}, "run_times": {"this_property": ["Our DFT code, r²SCAN single point, 2 runs (8 atoms): 5 s (32 k-points) and 8 s (147 k-points) on 4 vCPUs.", "Our DFT code, r²SCAN single point with band energies, 3 runs (8 atoms): from 6 s (32 k-points, bands at 3 k-points) to 9 s (75 k-points, bands at 4 k-points) on 4 vCPUs, summing to 24 s.", "Our DFT code, HSE06 single point with band energies (8 atoms, 75 k-points, bands at 1 k-point): 62 s on 16 vCPUs (AMD EPYC).", "Our DFT code, r²SCAN DFPT Γ-point phonons, permittivity and Born charges with their ground state (8 atoms, 5×5×5 k-mesh, further k-points of its own for the field's response): 63 s on 16 vCPUs (AMD EPYC).", "pydefect, finite-size charge corrections, 39 runs: 2 to 4 s each on 4 vCPUs, summing to 1.7 min.", "Its runs, timed or not, include those on the perfect crystal, and any on an element, but not those behind its hull of competing phases."]}}